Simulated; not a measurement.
{"series": "TaI4*, on the clean faces of conductors", "what_changes": "the face", "about": "These values are gathered from the members' own records, and the series may have further members that aren't given here. A pair of members is compared in the methods that have both. The methods disagree on it if two put it in opposite orders, each by more than any stated margin, and it's otherwise too close to tell if one is within that margin. Signs are counted likewise. A percentage is null where the mean size is within the margin. Agreement between methods doesn't show that they're right.", "quantities": [{"quantity": "the energy of TaI4(g) → TaI4*, in eV", "methods_and_checks": ["Plane-wave PAW DFT. rev-vdW-DF2 made the structures and vibrations, from starts that learned potentials proposed, and r²SCAN+rVV10, optB88-vdW and RPBE are single points on those structures. optB88-vdW is close kin to rev-vdW-DF2, so their agreement shows little, and RPBE has no dispersion, so it binds large fragments too weakly. A star marks what is adsorbed. Each fragment is alone in its cell on a clean face, where a film that grows is crowded and rough. Energies are electronic, with no zero-point energy unless they say so. Against 9 binding energies of H, O and small molecules on Ru, Rh and Ir, derived from measurements, the mean absolute error was 0.33 eV (29% of the mean size) in rev-vdW-DF2, 0.49 (43%) in r²SCAN+rVV10, 0.33 (29%) in optB88-vdW and 0.29 (25%) in RPBE. In rev-vdW-DF2, all of them were too strong. RPBE's error is mostly that of NH₃ and two alkanes, which it binds too weakly or not at all. In rev-vdW-DF2, 7 differences between them of over 0.2 eV (0.61 on average) were 25% off, and 100% had the right sign. So rev-vdW-DF2 missed our pass mark (0.2 eV and 25%, with differences under 50% off and 85% right in sign). Trends between faces are barely tested. No measured case had a halogen, a precursor or a large ligand, or was on Mo or a compound. In all 26 whole reactions that were checked against tabulated enthalpies (of metal halides, carbonyls and RuO₄), all four methods put the way from the gaseous precursor to the film too far uphill, by a mean 1.6 to 1.9 eV a molecule (47% to 57% of the mean size). Their spread doesn't show this error, and how it's shared among the steps is unknown."], "members": [{"member": "Al₃Ta(110)", "rev-vdW-DF2": -3.59, "r²SCAN+rVV10": -3.49, "optB88-vdW": -3.5, "RPBE": -1.96}, {"member": "TaSi₂(10-12)", "rev-vdW-DF2": -3.82, "r²SCAN+rVV10": -3.83, "optB88-vdW": -3.58, "RPBE": -1.95}, {"member": "ε-TaN(10-11)", "note": "In DFT 2 of its 3 starts didn't stay whole, and the lowest of those became TaI2* + 2 I*, so this minimum may be a high and short-lived one, whose energy is no guide to how strongly the face binds it.", "rev-vdW-DF2": -5.47, "r²SCAN+rVV10": -5.76, "optB88-vdW": -5.49, "RPBE": -3.37}], "agreement": {"margin": 0.05, "all methods but RPBE": {"on_each_member's_sign": {"agree": 3, "disagree": 0}, "on_each_pair's_order": {"agree": 3, "disagree": 0}}, "all methods": {"on_each_member's_sign": {"agree": 3, "disagree": 0}, "on_each_pair's_order": {"agree": 2, "disagree": 0, "too_close_to_tell": 1}}, "r²SCAN+rVV10 against rev-vdW-DF2": {"on_each_member's_sign": {"agree": 3, "disagree": 0}, "on_each_pair's_order": {"agree": 3, "disagree": 0}, "mean_difference": -0.0667, "mean_absolute_difference_as_percent_of_the_mean_size": 3.1, "mean_absolute_difference_in_changes_between_members_as_percent_of_their_mean_size": 20.7}, "optB88-vdW against rev-vdW-DF2": {"on_each_member's_sign": {"agree": 3, "disagree": 0}, "on_each_pair's_order": {"agree": 3, "disagree": 0}, "mean_difference": 0.103, "mean_absolute_difference_as_percent_of_the_mean_size": 2.7, "mean_absolute_difference_in_changes_between_members_as_percent_of_their_mean_size": 13.8}, "RPBE against rev-vdW-DF2": {"on_each_member's_sign": {"agree": 3, "disagree": 0}, "on_each_pair's_order": {"agree": 2, "disagree": 0, "too_close_to_tell": 1}, "mean_difference": 1.87, "mean_absolute_difference_as_percent_of_the_mean_size": 43.5, "mean_absolute_difference_in_changes_between_members_as_percent_of_their_mean_size": 25.0}}}]}